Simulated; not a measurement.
{"formula": "MgAlF5·2H2O", "space_group": "Imma", "property": "orbital make-up of the electronic states", "method": {"name": "r²SCAN, with Löwdin's projections of the states", "program": "our DFT code", "known_error": "In our tests on 61 crystals, our DFT code and VASP agreed within 0.05 eV on a centre and 1 point on a share nine times in ten, but another choice of orbitals often changes a share by 10 to 60% of itself, and typically moves a centre by 0.1 eV, or by 0.3 for an early metal's d and 0.7 for a metal's p."}, "notes": ["Our DFT code projects the states on free atoms' orbitals, made orthogonal by Löwdin's method, and our own script averages over energy, so counts and shares are approximate.", "A shell's centre is the mean energy of the middle 80% of its filled states, over all its element's atoms, and its marks are the means around their 10% and 90% points. Its count includes its share of the bonds, so a formally empty shell has one too.", "What a shell has below the lowest energy that is counted, as in the 2s bands of N, O and F, is left out, so its count can be short.", "Energies are from the valence-band top, and states are counted down to −12 eV. A shell may have gaps between its marks, so its centre is a mean and needn't be a level. Weight in a distant band can pull a mark far out, and the centre too.", "The shares of the highest filled and the lowest empty state are means over any states that are degenerate with them. Those within 0.3 eV can differ, since a flatter band nearby can outweigh that state.", "The remaining notes are on the crystal's structure and ground state.", "The gap in r²SCAN is typically 20 to 30% too narrow, by our tests."], "caution": "Some of these results are doubtful; see the notes after them.", "structure": {"cell": {"a": 7.101, "b": 10.251, "c": 6.545}, "sites": [["Mg", "4a", 0, 0, 0], ["Al", "4c", 0.25, 0.25, 0.25], ["O", "8h", 0, 0.0722, 0.7062], ["H", "16j", 0.1081, 0.0927, 0.6216], ["F", "4e", 0, 0.25, 0.324], ["F", "16j", 0.2044, 0.1259, 0.0625]], "relaxed_in": "r²SCAN", "starting_structure": "a measured one from the Crystallography Open Database"}, "values": {"filled_shells": {"Al 3p": {"electrons_per_atom": 0.5, "centre_eV": -4.21, "lower_mark_eV": -5.6, "upper_mark_eV": -2.8}, "O 2p": {"electrons_per_atom": 5.1, "centre_eV": -2.9, "lower_mark_eV": -6.4, "upper_mark_eV": -0.2}, "H 1s": {"electrons_per_atom": 0.3, "centre_eV": -6.03, "lower_mark_eV": -6.6, "upper_mark_eV": -3.8}, "F 2p": {"electrons_per_atom": 5.7, "centre_eV": -2.82, "lower_mark_eV": -4.9, "upper_mark_eV": -1.6}}, "shares_within_0.3_eV_of_the_valence_band_top_percent": {"O 2p": 94, "F 2p": 5, "the rest": 1}, "shares_within_0.3_eV_of_the_conduction_band_bottom_percent": {"H 1s": 29, "Al 3p": 1, "O 2p": 1, "F 2p": 1, "the rest": 67}, "shares_of_the_highest_filled_state_percent": {"O 2p": 95, "F 2p": 4}, "shares_of_the_lowest_empty_state_percent": {"H 1s": 30, "O 2p": 1, "the rest": 69}}, "ground_state": {"method": "r²SCAN", "program": "our DFT code", "energy_above_hull_meV_per_atom": 0, "magnetic_order": "none"}, "notes_on_the_results": {"notes": ["The rest of the states lies in shells that aren't named, such as most elements' outer s, or in no orbital, as between the atoms. At the conduction-band bottom it is so large that the named shells are a poor description. Most metals' empty p shells aren't projected on, so their neighbours' counts and shares take in part of that weight."]}, "run_times": {"this_property": ["Our DFT code, r²SCAN single point with density of states (26 atoms, 5×5×5 k-mesh, 12×12×12 k-mesh for the density of states): 25 s on 16 vCPUs (AMD EPYC)."]}}